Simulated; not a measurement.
{"formula": "Rh2PdSn2", "space_group": "P4/mbm", "property": "relaxed structure and formation energy", "method": {"name": "r²SCAN", "program": "dft", "known_error": "On alloys and other crystals with few anions or none in our tests, it missed measured formation enthalpies by 0.05 eV per atom and volumes by 1.5% on average. Its competing phases and elements may have used any of our builds. Put on one zero, their energies agreed within 0.13 meV per atom in nine of ten, but about one magnetic run in fifty ended in another state."}, "notes": ["A learned potential took the relaxation's first steps, and DFT finished it. No distortion of lower symmetry was looked for, except any that an order of spins or orbitals brings, so the crystal may be unstable against one.", "The values with spin–orbit coupling rest on a further run, with no atom moved. All the others leave it out.", "The hull is built from a list of measured and predicted phases of these elements, in the same method. Most of those were relaxed by a learned potential and then loosely by DFT, which in a few left the potential's cell as it was.", "In our tests the cohesive energies of 22 transition metals missed by 0.4 eV per atom on average, and a compound carries its elements' errors in proportion.", "The states at the Fermi level are averaged over about 0.1 eV.", "The formation energy is relative to fcc Rh, fcc Pd (ferromagnetic in r²SCAN, unlike the real metal; the moments lower that metal by about 10 meV per Pd atom) and grey Sn.", "Our list of phases has no other structure of this formula, so none was compared.", "r²SCAN puts grey tin, the reference for Sn, about 0.1 eV per atom too far below white tin, the metal (against the real difference in Mehl et al., arXiv:2010.07168). So a metal's formation energy can be about 0.1 eV too high for each Sn atom, as our fit to measured intermetallics also finds, with a wide scatter. That changes its energy above the hull only where elemental Sn is a competing phase."], "values": {"formation_energy_eV_per_atom": -0.378, "energy_above_hull_meV_per_atom": 95, "cohesive_energy_eV_per_atom": 4.68, "band_gap_eV": 0.0, "states_at_fermi_level_per_eV_per_atom": 0.38, "unenhanced_sommerfeld_coefficient_mJ_per_K2_per_mol_of_atoms": 0.91, "density_g_per_cm3": 10.63, "volume_Å3_per_atom": 17.18, "magnetic_order": "none", "formation_energy_with_spin_orbit_eV_per_atom": -0.371, "band_gap_with_spin_orbit_eV": 0.0, "states_at_fermi_level_with_spin_orbit_per_eV_per_atom": 0.39, "dimensions_of_bonding": 3, "is_polar": false, "nearest_neighbours_Å": {"Rh–Sn": 2.64, "Pd–Sn": 2.83}, "neighbours": {"Rh": "6 Sn (2 at 2.64 and 4 at 2.71 Å), 3 Rh (1 at 2.95 and 2 at 3.04 Å) and 4 Pd at 3.28 Å", "Pd": "4 Sn at 2.83 Å, 2 Pd at 3.04 Å and 8 Rh at 3.28 Å", "Sn": "6 Rh (2 at 2.64 and 4 at 2.71 Å), 2 Pd at 2.83 Å and 2 Sn at 3.04 Å"}, "lowest_mixture_of_other_formulas": [{"formula": "RhPdSn", "space_group": "Pnma", "share_of_atoms": 0.6, "formation_energy_eV_per_atom": -0.463, "structure_is_from": "OQMD"}, {"formula": "RhSn", "space_group": "Pnma", "share_of_atoms": 0.4, "formation_energy_eV_per_atom": -0.488, "structure_is_by_analogy": true}], "energy_above_that_mixture_meV_per_atom": 95}, "structure": {"cell": {"a": 7.512, "c": 3.044}, "sites": [["Rh", "4g", 0.1389, 0.6389, 0], ["Pd", "2b", 0, 0, 0.5], ["Sn", "4h", 0.3416, 0.8416, 0.5]], "relaxed_in": "r²SCAN", "before_relaxation": {"source": "a calculated one from the Alexandria database", "space_group": "P4/mbm", "cell": {"a": 7.566, "c": 3.078}, "sites": [["Rh", "4g", 0.1393, 0.6393, 0], ["Pd", "2b", 0, 0, 0.5], ["Sn", "4h", 0.3416, 0.8416, 0.5]]}}, "notes_on_the_results": {"notes": ["The RhSn in the mixture lies 27 meV per atom below a measured form, which is in space group P2_13 (COD 1538742).", "No lower state came from starting with parallel spins."]}, "run_times": {"relaxation_and_ground_state": ["The learned potential PET-MAD, first guess at the structure, which DFT may not use (10 atoms): 11 s on 4 vCPUs (Intel Xeon).", "r²SCAN single point, 5 runs (10 atoms): from 11 s (192 k-points, light settings) to 31 s (500 k-points) on 4 vCPUs (Intel Xeon), summing to 99 s.", "r²SCAN relaxation (10 atoms, 216 k-points, 4 steps): 23 s on 4 vCPUs (Intel Xeon).", "r²SCAN single point with band energies (10 atoms, 252 k-points, bands at 148 k-points): 7 s on 16 vCPUs (AMD EPYC).", "r²SCAN single point with density of states (10 atoms, 108 k-points, 864-point k-mesh for the density of states): 37 s on 4 vCPUs (Intel Xeon).", "r²SCAN+SOC single point with density of states (10 atoms, 108 k-points, 864-point k-mesh for the density of states): 15 s on 16 vCPUs (AMD EPYC).", "Together these used 17 vCPU-minutes."]}}